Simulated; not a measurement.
{"material": "amorphous Hf₇₈Sc₁₄Ta₈ oxide", "family": "amorphous high-κ oxides", "design": {"base": "Hf", "second": "Sc", "second_percent": 14, "third": "Ta", "third_percent": 8, "fourth": null, "fourth_percent": 0, "nitrogen": 0}, "nominal_atomic_percent": {"Hf": 26.26, "O": 66.33, "Sc": 4.71, "Ta": 2.69}, "method": "One cell of this glass, which learned potentials quenched from the melt and DFT then relaxed. One cell's values scatter about the glass's. Springs kept the hot anions from pairing. So fast a quench leaves more disorder than a real glass has, and the composition may really crystallise or unmix. VASP then calculated the cells in r²SCAN+rVV10 at one k-point, without spin. A cell counts as relaxed if no force is over 0.15 eV/Å. A learned potential proposes how the ions follow a strain or a field, and directions in which it slides are pinned. That can leave one cell's modulus a fifth too high. The moduli are Voigt's averages, an upper bound. Neighbours are counted within 1.32 times the cation's usual distance to its three nearest anions, and their means are over the cations. The mean bond length averages each kind of bond's median. The formation energy is from the elements' crystals and molecules, whose runs had their own cutoff and k-meshes, with no correction. The electrons' responses are plain r²SCAN's. The spectrum is of independent electrons on a finer mesh, with the empty bands raised by HSE06's shift. Tauc's line is fitted where α is 30,000 to 200,000 per cm, and no gap is given where it ends well below the cells' lowest transitions. The index is at 633 nm, from ε∞ in a finite field, with that spectrum's dispersion.", "check_against_measurements": {"summary": "Against measurements on dense films and bulk glasses of oxides and oxynitrides, this method's mean error, and its root-mean-square error in a change, were: density 1% low and 5% (45 cases); Young's modulus 18% low and 21% (29 cases); index 1% high and 3% (34 cases); dielectric constant κ 3% low and 37% (76 cases); Tauc gap 13% low and 23% (31 cases, and 1 with no value). Over amorphous materials of all sorts, they were 1% high and 2% for 50 bond lengths, and 1% high and 13% for 53 coordination numbers. No formation energy or thermal conductivity was compared.", "properties": {"density": {"bar": "met", "least_change_taken_as_resolved": "12%"}, "Young's modulus": {"bar": "missed, with an error in a change of 21% (23% among films), against a bar of 11% and 64% for predicting no change", "least_change_taken_as_resolved": "26%"}, "refractive index": {"bar": "missed, with an error in a change of 4.1% among films, against a bar of 3.5% and 19% for predicting no change", "least_change_taken_as_resolved": "7%"}, "dielectric constant κ": {"bar": "missed, with an error in a change of 37% (45% among films), against a bar of 15% and 90% for predicting no change", "least_change_taken_as_resolved": "57%"}, "Tauc gap": {"bar": "missed, with an error in a change of 23%, against a bar of 9% and 39% for predicting no change", "least_change_taken_as_resolved": "26%"}, "mean bond length": {"bar": "missed, with an error in a change of 2.7% among films, against a bar of 2% and 22% for predicting no change", "least_change_taken_as_resolved": "4%"}, "mean coordination number": {"bar": "missed, with an error in a change of 13% (15% among films), against a bar of 10% and 69% for predicting no change", "least_change_taken_as_resolved": "17%"}}}, "atoms_in_the_cell": {"Hf": 27, "O": 65, "Sc": 4, "Ta": 2}, "density_g_per_cm3": 9.102, "mean_coordination": 6.455, "mean_bond_length_angstrom": 2.106, "formation_energy_ev_per_atom": -3.698, "static_dielectric_constant": 20.797, "refractive_index": 2.13, "tauc_gap_ev": 5.176, "electronic_dielectric_constant": 4.4, "hse06_gap_between_levels_at_gamma_ev": 5.025, "failures": ["It gave no elastic constants. They came out unstable, which this method's noise can cause."], "structure_from_the_learned_potential": {"cubic_cell_side_angstrom": 10.581, "positions_angstrom": {"Hf": [[3.285, 3.502, 2.499], [5.479, 10.526, 7.855], [0.529, 4.935, 1.58], [8.149, 3.686, 7.807], [2.322, 5.654, 5.81], [4.023, 8.532, 5.474], [8.331, 3.334, 2.811], [8.058, 9.865, 10.087], [8.539, 0.97, 5.155], [5.735, 2.008, 10.452], [1.107, 8.868, 1.256], [8.629, 8.817, 2.497], [7.83, 5.787, 0.366], [2.874, 0.776, 0.251], [4.16, 5.718, 9.84], [4.922, 3.652, 7.557], [10.398, 5.518, 8.911], [3.205, 6.682, 2.437], [6.571, 7.234, 8.364], [9.65, 8.407, 7.55], [0.596, 9.298, 5.031], [5.711, 3.619, 4.652], [9.427, 5.798, 4.973], [10.467, 1.647, 1.264], [2.288, 8.588, 8.309], [10.249, 1.292, 8.474], [6.027, 0.545, 2.814]], "O": [[3.01, 7.124, 4.406], [1.333, 1.681, 9.777], [9.211, 10.144, 8.359], [1.415, 3.022, 1.73], [3.678, 3.831, 9.089], [3.509, 7.542, 9.685], [6.997, 10.547, 6.347], [7.388, 4.759, 4.269], [7.553, 9.997, 3.862], [9.394, 2.932, 4.682], [7.955, 7.413, 6.735], [2.968, 7.311, 6.849], [3.632, 9.801, 7.268], [4.806, 4.859, 3.391], [9.657, 9.214, 0.764], [7.074, 9.769, 1.375], [9.14, 9.455, 5.709], [3.073, 8.619, 1.695], [5.994, 6.513, 10.264], [4.293, 0.905, 9.326], [9.689, 5.101, 3.089], [2.199, 2.379, 4.329], [0.695, 4.568, 5.219], [0.05, 0.748, 5.021], [6.84, 0.758, 9.285], [5.713, 8.523, 6.892], [8.333, 7.985, 9.223], [9.269, 5.021, 6.819], [1.296, 6.874, 1.562], [0.487, 7.414, 8.609], [8.089, 5.439, 8.926], [9.539, 3.467, 1.181], [7.024, 2.04, 4.148], [3.918, 4.337, 5.883], [7.785, 7.23, 1.707], [6.763, 2.007, 1.569], [5.78, 7.643, 4.628], [1.259, 4.779, 10.148], [3.92, 2.469, 0.842], [4.69, 0.079, 1.286], [0.04, 8.901, 3.124], [4.97, 10.207, 4.454], [0.152, 7.275, 5.629], [1.915, 9.634, 10.02], [4.58, 2.148, 3.58], [9.8, 5.97, 0.234], [8.854, 1.865, 7.029], [9.339, 1.048, 10.286], [6.632, 3.756, 6.483], [5.215, 5.712, 7.986], [1.529, 5.091, 7.613], [2.084, 5.033, 3.132], [6.382, 3.351, 9.097], [1.446, 0.323, 1.669], [2.495, 9.838, 4.879], [8.264, 7.45, 4.159], [3.647, 5.12, 1.084], [0.824, 9.518, 7.154], [9.97, 3.367, 8.81], [4.73, 1.768, 6.671], [5.125, 7.283, 2.057], [5.987, 9.013, 9.358], [1.141, 2.222, 7.089], [9.214, 1.316, 2.734], [7.082, 4.627, 1.723]], "Sc": [[4.939, 8.667, 0.684], [1.778, 3.437, 8.787], [3.626, 1.005, 5.089], [6.513, 6.29, 3.13]], "Ta": [[7.172, 8.712, 5.46], [0.635, 2.634, 5.305]]}}, "structure_relaxed_by_dft": {"cubic_cell_side_angstrom": 10.531, "positions_angstrom": {"Hf": [[3.24, 3.497, 2.539], [5.441, 10.482, 7.822], [0.514, 4.968, 1.567], [8.172, 3.593, 7.823], [2.352, 5.602, 5.719], [3.992, 8.511, 5.454], [8.304, 3.334, 2.794], [8.004, 9.816, 9.995], [8.496, 0.978, 5.131], [5.601, 2.028, 10.4], [1.008, 8.84, 1.236], [8.54, 8.748, 2.464], [7.849, 5.632, 0.371], [2.866, 0.618, 0.354], [4.126, 5.68, 9.802], [4.961, 3.661, 7.534], [10.419, 5.444, 8.827], [3.185, 6.711, 2.408], [6.567, 7.165, 8.33], [9.596, 8.328, 7.477], [0.571, 9.277, 4.992], [5.706, 3.631, 4.633], [9.329, 5.757, 4.978], [10.412, 1.727, 1.156], [2.264, 8.547, 8.258], [10.319, 1.133, 8.388], [5.999, 0.574, 2.814]], "O": [[2.975, 7.141, 4.362], [1.331, 1.653, 9.82], [9.101, 10.065, 8.272], [1.329, 3.082, 1.79], [3.793, 3.707, 9.148], [3.53, 7.537, 9.598], [6.956, 10.524, 6.323], [7.378, 4.798, 4.321], [7.516, 9.98, 3.826], [9.328, 2.946, 4.678], [7.9, 7.348, 6.66], [2.923, 7.27, 6.786], [3.59, 9.767, 7.21], [4.781, 4.873, 3.393], [9.559, 9.145, 0.724], [7.007, 9.692, 1.359], [9.078, 9.432, 5.667], [3.04, 8.674, 1.549], [5.987, 6.401, 10.224], [4.208, 0.794, 9.334], [9.639, 5.086, 3.074], [2.187, 2.421, 4.322], [0.667, 4.572, 5.211], [0.047, 0.76, 4.943], [6.747, 0.779, 9.251], [5.681, 8.489, 6.884], [8.318, 7.911, 9.147], [9.267, 4.988, 6.833], [1.278, 6.877, 1.591], [0.524, 7.35, 8.489], [8.084, 5.369, 8.882], [9.401, 3.555, 1.067], [7.003, 2.053, 4.106], [3.959, 4.299, 5.841], [7.754, 7.134, 1.654], [6.682, 2.012, 1.524], [5.723, 7.625, 4.601], [1.354, 4.774, 10.097], [3.774, 2.397, 0.905], [4.685, 0.094, 1.318], [10.52, 8.855, 3.104], [4.964, 10.188, 4.485], [0.09, 7.286, 5.629], [1.742, 9.583, 9.929], [4.56, 2.16, 3.604], [9.808, 5.977, 0.184], [8.937, 1.819, 6.987], [9.289, 1.033, 10.156], [6.675, 3.647, 6.469], [5.176, 5.682, 7.93], [1.652, 4.993, 7.565], [2.095, 5.067, 3.189], [6.419, 3.346, 9.085], [1.332, 0.329, 1.688], [2.472, 9.816, 4.841], [8.193, 7.43, 4.116], [3.613, 5.119, 1.108], [0.777, 9.584, 7.148], [10.041, 3.313, 8.75], [4.707, 1.742, 6.714], [5.093, 7.303, 2.055], [6.009, 8.947, 9.319], [1.241, 2.139, 7.053], [9.165, 1.389, 2.649], [6.983, 4.592, 1.791]], "Sc": [[4.997, 8.65, 0.662], [1.848, 3.347, 8.799], [3.585, 1.019, 5.133], [6.477, 6.268, 3.102]], "Ta": [[7.109, 8.698, 5.427], [0.621, 2.637, 5.313]]}}, "run_times": ["melt and quench on the learned potential PET-MAD-S 1.6 (with VASP's single points, to correct its pressure), 6 runs (98 to 104 atoms): 6,521 to 13,889 s each on 4 vCPUs (AMD EPYC).", "r²SCAN+rVV10 relaxation in VASP, 6 runs (98 to 104 atoms): 309 to 1,359 s each on 16 vCPUs (AMD EPYC, Intel Xeon).", "r²SCAN response to a field in VASP, 4 runs (98 to 104 atoms): 1,130 to 2,199 s each on 16 vCPUs (AMD EPYC).", "r²SCAN+rVV10 force constants in VASP, 4 runs (98 to 104 atoms): 364 to 1,243 s each on 16 vCPUs (AMD EPYC).", "r²SCAN+rVV10 elastic constants in VASP, 5 runs (98 to 104 atoms): 1,019 to 3,002 s each on 16 vCPUs (AMD EPYC, Intel Xeon).", "HSE06 levels in VASP, 4 runs (98 to 104 atoms): 345 to 576 s each on 16 vCPUs (AMD EPYC, Intel Xeon).", "r²SCAN optical spectrum in VASP, 4 runs (98 to 104 atoms): 487 to 1,086 s each on 16 vCPUs (AMD EPYC, Intel Xeon).", "r²SCAN+rVV10 elastic constants in VASP, with no result: 839 s on 16 vCPUs (AMD EPYC)."]}